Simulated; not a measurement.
{"material": "amorphous SiO₂/largely crystalline HfO₂ with an oxide layer of 75% Gd and 25% Zr", "family": "dipole layers between amorphous silica and largely crystalline hafnia", "design": {"dopant": "Zr", "codopant": "Gd", "share": 75}, "added_cations_1e14_per_cm2": {"Gd": 5.44, "Zr": 1.81}, "method": "Learned potentials made this structure. NEP89 quenched the two films, and PET-MAD relaxed them, and then, with every mass set to 25 u, melted the middle of the stack at 5000 K, held it at 3200 K for 4.5 ps, cooled it to 1400 K in 9 ps and then to 100 K, and relaxed it. r²SCAN in VASP at 420 eV (PAW, Γ point, dipole correction) then relaxed it for up to 12 steps, towards 0.12 eV/Å. Atoms tagged 0 stayed where the potentials put them, and those tagged 2 moved as one body. A threshold shift is the vacuum step of a blank, which is the same stack with a layer of HfO₂, less this stack's. The learned potential is poor for open 4f shells, so it melted Y in place of Gd, and only the DFT relaxation tells the two apart. There Gd is trivalent, with its 4f electrons held in the core, so their levels are left out of the gap. Our DFT code has no PAW file of Eu, Gd or Yb with 4f in the core, so VASP calculated these cells. The undoped ones are our DFT code's.", "check_against_measurements": "This method missed its check: for six elements, differences between mean shifts were 0.32 V off, where 0.25 was allowed and predicting no change gives 0.44. That supports a large change's direction, and not its size. The other quantities are unchecked. Measured with Gd alone, in other stacks: about −0.35 V from a cap of unknown dose, though +0.11 V without the gate's silicon overlayer (Caraveo-Frescas et al., Applied Physics Letters, 2012). No measured shift was compared for Zr.", "limits": "There is no silicon channel, gate metal or fixed charge, and the layer was put at the interface by hand. The potentials have no explicit long-range electrostatics. PET-MAD's energies favour large dipoles more than r²SCAN's do, so it probably exaggerates differences between layers. The slab's free faces can set its gap. The melt's height is fixed by an assumed volume for each oxide, which the added thickness mostly repeats.", "note": "This is one small glass. Its step scatters from glass to glass by 0.6 to 1.2 V, depending on the layer, so only the mean of many is a prediction. A state's shares are of its weight inside VASP's PAW spheres, and another division would give other shares.", "zero_of_the_shifts": "The blank only adds HfO₂ to HfO₂, which should shift nothing, yet its vacuum step lies 0.26 ± 0.05 V from that of the stack with no layer, for an unknown cause. So the zero of these shifts is unsure by about that much, and those from the blank were mostly more negative than the measured ones. This layer's mean shift is negative from the blank and positive from the stack with no layer, so the calculation doesn't show which way it moves a threshold.", "threshold_shift_of_all_cells_V": {"mean": -0.244, "standard_error": 0.07, "cells": 128, "mean_from_the_stack_with_no_layer": 0.021}, "r2SCAN": {"vacuum_step_hafnia_less_silica_eV": -1.262, "slab_gap_eV": 4.401, "highest_filled_state_shares": {"O": 0.95, "Si": 0.0, "Hf": 0.0, "Gd": 0.05, "Zr": 0.0}, "lowest_empty_state_shares": {"O": 0.15, "Si": 0.0, "Hf": 0.85, "Gd": 0.0, "Zr": 0.0}, "threshold_shift_V": -0.004, "largest_force_left_eV_per_angstrom": 0.079, "dopants": {"Gd": {"effective_coordination_number": 5.48, "oxygen_bond_angstrom": 2.279, "share_of_its_oxygens_on_Si": 0.54, "share_of_its_oxygens_on_Hf": 0.46}, "Zr": {"effective_coordination_number": 5.12, "oxygen_bond_angstrom": 2.074, "share_of_its_oxygens_on_Si": 0.45, "share_of_its_oxygens_on_Hf": 0.55}}, "Si_O_Si_bridges": 41, "oxygens_on_one_Si": 14, "O_O_bonds": 0}, "structure_from_the_learned_potentials": {"cell_angstrom": [10.5, 10.5, 29.0], "elements": "O O Si O O O O O O Si Si O Si Si Si O O O Si O O O Si O O O Si Si O O Si O O O Si O Si O O Si O O O O O Si O Si O Si Si O O Si Si Si O O O O O Si O O O O Si Si O O O O Hf O O Hf Hf O O Hf O O O Hf O O O O O O O O O Hf O O O Hf Hf O O Hf O Hf O O Hf O Hf O Hf O O O Hf O Hf Hf O O O O O Hf Hf O Hf Hf Hf Hf O O O O O O Hf O O O O Hf O O Gd O Gd O O O O O Zr O Gd Gd O Gd Gd O Zr O O O O", "tags": "011110111000001011111011111000010110111000100010011000110110111011010101211221211111222112112222112221111222212121111222221121121111112211222222111111111111111111111", "positions_angstrom": [[4.499, 5.243, 7.942], [2.031, 2.42, 9.38], [7.661, 2.932, 12.939], [7.777, 8.521, 13.602], [2.896, 5.714, 10.082], [5.368, 9.921, 7.772], [0.114, 5.394, 10.859], [7.878, 10.241, 11.511], [7.324, 8.075, 16.065], [0.792, 3.009, 8.592], [7.914, 2.068, 6.318], [8.447, 5.785, 8.451], [2.76, 0.124, 5.578], [0.438, 2.083, 5.808], [6.694, 6.216, 11.255], [2.792, 8.955, 5.164], [8.891, 3.194, 11.912], [7.224, 7.754, 11.043], [9.425, 4.244, 10.796], [9.624, 7.078, 15.063], [1.867, 7.32, 16.907], [0.823, 3.657, 5.423], [1.543, 6.368, 10.68], [6.227, 1.061, 9.774], [5.321, 10.073, 11.698], [6.647, 1.854, 12.288], [2.958, 2.691, 10.67], [3.788, 9.513, 7.965], [1.086, 4.467, 7.874], [6.609, 2.054, 5.313], [2.963, 7.455, 5.995], [1.795, 6.89, 12.204], [4.731, 3.863, 5.688], [10.122, 1.65, 15.752], [4.28, 5.066, 9.544], [4.02, 1.155, 5.159], [5.483, 5.051, 13.739], [0.978, 7.413, 9.619], [3.021, 9.195, 12.127], [8.201, 5.135, 6.994], [9.337, 1.757, 5.565], [6.716, 5.608, 6.425], [2.061, 3.419, 11.743], [8.079, 3.522, 7.022], [2.84, 0.066, 7.197], [6.01, 0.874, 8.188], [5.573, 5.807, 10.201], [5.057, 2.26, 5.846], [9.622, 5.495, 6.224], [9.657, 3.054, 15.117], [6.522, 0.588, 11.29], [3.342, 8.028, 7.472], [1.396, 0.926, 5.118], [5.08, 5.308, 6.413], [2.271, 8.151, 13.128], [8.598, 8.317, 15.104], [7.493, 1.018, 7.509], [1.172, 9.04, 13.904], [3.35, 7.533, 14.22], [1.676, 6.366, 6.012], [4.253, 3.537, 10.101], [3.78, 10.153, 11.103], [9.956, 3.278, 9.569], [4.261, 6.503, 5.614], [3.597, 9.622, 9.587], [8.1, 5.355, 10.99], [0.707, 5.04, 6.361], [8.2, 8.73, 12.009], [0.707, 1.94, 7.39], [6.825, 4.204, 13.405], [5.08, 1.998, 7.458], [3.432, 1.223, 11.202], [9.104, 4.679, 22.344], [4.198, 8.008, 19.003], [4.084, 10.331, 18.101], [3.853, 2.092, 23.449], [7.353, 2.093, 23.451], [9.119, 2.143, 19.957], [5.602, 6.041, 23.824], [2.314, 8.974, 18.323], [2.232, 10.17, 20.087], [5.643, 10.115, 15.783], [5.65, 2.284, 19.647], [8.932, 8.789, 18.691], [0.349, 8.815, 22.068], [9.105, 3.237, 23.873], [3.852, 8.815, 22.065], [1.889, 5.046, 15.596], [7.496, 4.847, 18.243], [3.856, 6.093, 21.865], [9.157, 4.858, 20.171], [9.111, 7.463, 20.219], [7.347, 8.814, 22.066], [9.097, 9.927, 22.351], [7.35, 6.095, 21.865], [9.098, 0.793, 23.823], [2.123, 4.906, 20.204], [0.235, 6.307, 19.735], [5.6, 9.931, 22.354], [7.357, 3.564, 22.057], [2.102, 3.234, 23.867], [0.371, 0.936, 19.737], [7.681, 2.255, 17.886], [3.392, 6.32, 16.046], [0.472, 4.9, 18.214], [0.353, 6.095, 21.864], [5.605, 4.681, 22.342], [5.601, 0.796, 23.83], [0.349, 7.338, 23.454], [8.996, 10.165, 20.228], [3.851, 7.339, 23.454], [5.661, 10.265, 20.201], [9.097, 8.483, 23.878], [5.542, 5.333, 20.126], [9.16, 3.564, 18.444], [1.865, 7.424, 19.663], [7.432, 6.115, 19.767], [0.351, 2.092, 23.447], [2.1, 6.039, 23.82], [3.855, 3.563, 22.055], [2.101, 0.792, 23.821], [0.349, 0.844, 21.864], [9.388, 4.121, 16.339], [7.333, 1.062, 19.704], [7.347, 7.339, 23.455], [2.263, 1.446, 14.661], [2.07, 3.538, 18.639], [2.1, 9.926, 22.349], [5.664, 8.967, 17.807], [3.715, 6.261, 19.735], [0.007, 3.8, 14.031], [0.456, 2.363, 18.244], [3.586, 2.421, 17.933], [9.268, 9.746, 15.462], [3.858, 0.844, 21.866], [2.1, 8.482, 23.876], [3.976, 1.073, 19.746], [0.272, 9.775, 18.471], [7.348, 0.845, 21.867], [0.353, 3.564, 22.053], [5.598, 8.486, 23.882], [2.104, 4.678, 22.342], [9.101, 6.041, 23.822], [5.603, 3.239, 23.868], [5.682, 3.598, 17.824], [9.895, 7.149, 17.898], [3.912, 1.023, 16.144], [5.373, 5.819, 15.176], [5.924, 6.341, 12.722], [4.614, 7.86, 16.548], [2.167, 2.175, 20.093], [4.14, 4.276, 13.518], [0.193, 5.999, 16.351], [7.443, 10.21, 18.05], [2.133, 3.514, 13.823], [7.443, 0.972, 16.078], [6.996, 7.782, 18.804], [5.611, 8.115, 14.594], [9.408, 7.149, 9.775], [2.09, 10.084, 16.581], [0.829, 0.049, 15.193], [8.264, 2.399, 14.369], [9.646, 8.294, 11.626], [3.677, 5.19, 17.929], [5.672, 2.328, 16.102]]}, "structure_after_r2SCAN": {"cell_angstrom": [10.5, 10.5, 29.0], "elements": "O O Si O O O O O O Si Si O Si Si Si O O O Si O O O Si O O O Si Si O O Si O O O Si O Si O O Si O O O O O Si O Si O Si Si O O Si Si Si O O O O O Si O O O O Si Si O O O O Hf O O Hf Hf O O Hf O O O Hf O O O O O O O O O Hf O O O Hf Hf O O Hf O Hf O O Hf O Hf O Hf O O O Hf O Hf Hf O O O O O Hf Hf O Hf Hf Hf Hf O O O O O O Hf O O O O Hf O O Gd O Gd O O O O O Zr O Gd Gd O Gd Gd O Zr O O O O", "tags": "011110111000001011111011111000010110111000100010011000110110111011010101211221211111222112112222112221111222212121111222221121121111112211222222111111111111111111111", "positions_angstrom": [[4.499, 5.243, 7.942], [2.046, 2.394, 9.347], [7.838, 2.853, 12.915], [8.043, 8.451, 13.51], [3.083, 5.646, 10.165], [5.368, 9.921, 7.772], [0.257, 5.343, 10.823], [7.94, 10.196, 11.451], [7.555, 7.866, 15.935], [0.792, 3.009, 8.592], [7.914, 2.068, 6.318], [8.447, 5.785, 8.451], [2.76, 0.124, 5.578], [0.438, 2.083, 5.808], [6.862, 6.152, 11.177], [2.792, 8.955, 5.164], [9.046, 3.127, 11.88], [7.364, 7.7, 10.982], [9.546, 4.223, 10.8], [9.869, 6.906, 14.924], [2.11, 7.211, 16.829], [0.823, 3.657, 5.423], [1.697, 6.272, 10.692], [6.243, 1.05, 9.772], [5.379, 10.065, 11.698], [6.772, 1.81, 12.283], [3.016, 2.641, 10.607], [3.788, 9.513, 7.965], [1.086, 4.467, 7.874], [6.609, 2.054, 5.313], [2.963, 7.455, 5.995], [1.908, 6.785, 12.221], [4.731, 3.863, 5.688], [10.319, 1.516, 15.683], [4.406, 4.983, 9.538], [4.02, 1.155, 5.159], [5.69, 4.942, 13.655], [1.21, 7.316, 9.587], [3.121, 9.105, 12.108], [8.201, 5.135, 6.994], [9.337, 1.757, 5.565], [6.716, 5.608, 6.425], [2.154, 3.428, 11.671], [8.079, 3.522, 7.022], [2.84, 0.066, 7.197], [6.01, 0.874, 8.188], [5.762, 5.65, 10.142], [5.057, 2.26, 5.846], [9.622, 5.495, 6.224], [9.891, 2.933, 15.035], [6.591, 0.56, 11.272], [3.342, 8.028, 7.472], [1.396, 0.926, 5.118], [5.08, 5.308, 6.413], [2.431, 8.035, 13.119], [8.845, 8.148, 15.008], [7.493, 1.018, 7.509], [1.324, 8.894, 13.911], [3.546, 7.427, 14.168], [1.676, 6.366, 6.012], [4.334, 3.426, 10.012], [3.832, 10.114, 11.102], [9.97, 3.269, 9.534], [4.261, 6.503, 5.614], [3.619, 9.609, 9.584], [8.266, 5.312, 10.985], [0.707, 5.04, 6.361], [8.356, 8.695, 11.903], [0.707, 1.94, 7.39], [7.082, 4.15, 13.434], [5.08, 1.998, 7.458], [3.447, 1.178, 11.197], [9.413, 4.584, 22.199], [4.5, 7.902, 18.931], [4.382, 10.225, 18.003], [4.161, 1.998, 23.305], [7.661, 1.998, 23.307], [9.423, 2.034, 19.85], [5.91, 5.947, 23.68], [2.624, 8.855, 18.231], [2.523, 10.063, 19.965], [5.934, 9.977, 15.715], [5.94, 2.158, 19.518], [9.23, 8.68, 18.574], [0.657, 8.721, 21.923], [9.414, 3.142, 23.729], [4.161, 8.72, 21.92], [2.168, 4.929, 15.515], [7.83, 4.746, 18.141], [4.165, 5.998, 21.721], [9.468, 4.76, 20.057], [9.421, 7.364, 20.091], [7.655, 8.719, 21.922], [9.406, 9.833, 22.206], [7.659, 6.0, 21.721], [9.406, 0.698, 23.679], [2.432, 4.793, 20.08], [0.53, 6.202, 19.608], [5.909, 9.836, 22.209], [7.665, 3.47, 21.913], [2.41, 3.14, 23.723], [0.666, 0.825, 19.609], [7.972, 2.147, 17.809], [3.634, 6.229, 15.997], [0.758, 4.778, 18.113], [0.661, 6.001, 21.72], [5.914, 4.586, 22.198], [5.91, 0.702, 23.686], [0.658, 7.243, 23.309], [9.297, 10.061, 20.097], [4.159, 7.244, 23.309], [5.964, 10.159, 20.074], [9.405, 8.388, 23.734], [5.854, 5.23, 19.988], [9.457, 3.447, 18.356], [2.169, 7.295, 19.532], [7.741, 6.017, 19.639], [0.659, 1.997, 23.303], [2.409, 5.944, 23.676], [4.163, 3.468, 21.911], [2.409, 0.698, 23.676], [0.657, 0.75, 21.72], [9.654, 3.994, 16.264], [7.63, 0.951, 19.585], [7.656, 7.244, 23.31], [2.464, 1.285, 14.587], [2.356, 3.426, 18.526], [2.409, 9.832, 22.204], [5.947, 8.845, 17.733], [4.014, 6.15, 19.62], [0.239, 3.687, 13.954], [0.753, 2.242, 18.131], [3.866, 2.318, 17.817], [9.519, 9.548, 15.485], [4.167, 0.75, 21.722], [2.409, 8.387, 23.732], [4.272, 0.976, 19.618], [0.566, 9.661, 18.361], [7.656, 0.75, 21.723], [0.661, 3.47, 21.909], [5.906, 8.391, 23.738], [2.413, 4.584, 22.198], [9.41, 5.946, 23.678], [5.912, 3.144, 23.724], [5.976, 3.518, 17.7], [10.163, 7.027, 17.782], [4.199, 0.898, 16.017], [5.525, 5.68, 15.095], [6.106, 6.242, 12.65], [4.864, 7.752, 16.489], [2.462, 2.063, 19.965], [4.405, 4.11, 13.324], [0.448, 5.869, 16.245], [7.728, 10.084, 17.961], [2.387, 3.367, 13.762], [7.752, 0.833, 15.993], [7.303, 7.669, 18.681], [5.827, 8.028, 14.493], [9.62, 7.175, 9.619], [2.382, 9.939, 16.514], [1.054, -0.092, 15.186], [8.501, 2.288, 14.295], [9.811, 8.35, 11.449], [3.948, 5.095, 17.831], [5.974, 2.221, 15.972]]}, "run_times": ["melt and quench of 2 cells with the learned potential PET-MAD, 64 runs (165 atoms): 2,067 to 12,737 s each on 4 vCPUs (AMD EPYC, Intel Xeon).", "r²SCAN relaxation in VASP, 128 runs (165 atoms): 1,001 to 4,158 s each on 16 vCPUs (AMD EPYC, Intel Xeon).", "HSE06 single point in VASP, 4 runs (165 atoms): 1,374 to 1,859 s each on 16 vCPUs (AMD EPYC, Intel Xeon)."]}